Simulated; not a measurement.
{"formula": "Au8Zn5Ga", "space_group": "I-4", "property": "optical response and colour of a metal", "method": {"name": "r²SCAN", "program": "dft", "known_error": "In our tests on 21 metals, its reflectance near 633 nm missed the measured one by 4 percentage points in the median, but by 19 to 28 in copper, TiN and AuAl₂, and in an earlier test by 38 in VN."}, "notes": ["The spectrum is that of independent particles, without local fields or spin–orbit coupling. The free electrons' damping isn't calculated, but taken as 0.1 eV. The transitions between bands are smeared by 0.1 eV, and their lifetimes, which would smooth peaks and dips, are left out.", "A reflectance is a flat surface's at normal incidence, and the colour is that of its mirror reflection in daylight. They and ε are means over polarisations. The film is free-standing and has that mean ε, and the sunlight is AM1.5G. The sphere is far smaller than the wavelength, and a value for a range is a mean over photon energy.", "r²SCAN puts the filled d bands of Au too high, so any transitions from them begin too low, in a true metal by some tenths of an eV.", "The lowest plasmon is taken as the first energy at which ε₁ rises through zero with an ε₂ under 2, or under 5 if that zero is sharp."], "values": {"unscreened_plasma_energy_of_free_electrons_eV": 6.1, "least_unscreened_plasma_energy_over_polarisations_eV": 6.01, "polarisation_of_plasmon_and_onset": "none, as they are those of the mean ε", "lowest_plasmon_eV": null, "interband_onset_eV": null, "reflectance_percent": {"450 nm": 81, "550 nm": 84, "633 nm": 87, "650 nm": 87}, "permittivity_at_633_nm": {"ε1": -26, "ε2": 11}, "interband_ε2": {"0.5 eV": 223, "0.75 eV": 117, "1 eV": 65, "1.25 eV": 39, "1.5 eV": 21, "2 eV": 9.8, "3 eV": 3.9, "5 eV": 4.8}, "plasmonic_quality_−ε1/ε2_at_633_nm": 2.4, "colour_CIELAB": {"L*": 94, "a*": 0, "b*": 3, "C*": 3}, "sunlight_absorbed_by_an_opaque_piece_percent": 15, "daylight_through_a_10_nm_film_percent": 28, "width_of_hyperbolic_range_eV": 0.0, "absorption_of_a_small_sphere_in_water_um2_per_um3": {"400 to 700 nm": 12, "700 to 1350 nm": 1.3}, "mean_interband_ε2_from_800_to_2500_nm": 82}, "structure": {"cell": {"a": 7.611, "c": 8.258}, "sites": [["Au", "8g", 0.0716, 0.3288, 0.934], ["Au", "8g", 0.096, 0.1698, 0.2676], ["Zn", "2a", 0, 0, 0], ["Zn", "8g", 0.12, 0.2236, 0.5908], ["Ga", "2c", 0, 0.5, 0.25]], "relaxed_in": "r²SCAN", "starting_structure": "a calculated one from the Alexandria database"}, "ground_state": {"method": "r²SCAN", "program": "dft", "energy_above_hull_meV_per_atom": 87, "magnetic_order": "none"}, "notes_on_the_results": {"notes": ["The free electrons' plasma energy is 6.10 eV (6.1 across c and 6.0 along c). The mean ε₁ first rises through zero at 7.58 eV, but with an ε₂ of 2.7 that is too damped to count as a plasmon. With such a loss a zero counts only if its width is under a fifth of its energy, and this one's width is 6.15 eV. The mean ε has no plasmon up to 22 eV.", "Up to 8 eV, the mean ε₂ of the transitions between bands has a local peak of 4.9 at 4.6 eV. It is already over 1 at 0.3 eV, the lowest energy that is looked at, so no onset is given.", "Between 0.5 and 5 eV, a small sphere of it in water absorbs with its most prominent peak at 3.56 eV, where its cross-section for each volume is 103 μm² per μm³ and ε is −3.7 + 3.4i for the polarisation that absorbs most. The sphere's plasmon needs ε₁ near −3.5 and a small ε₂.", "From 7.55 eV to 7.61 eV, ε₁ is negative for one polarisation and positive for another. But to count as hyperbolic it has to be larger in size than ε₂ in both, and no such range is 0.05 eV wide. Within that stretch it comes nearest at 7.57 eV, where ε is −0.04 + 2.7i across c and 0.03 + 2.5i along c."]}, "run_times": {"this_property": ["r²SCAN single point with independent-particle optics (14 atoms, 256 k-points, 187 bands, k·p interpolation between the k-points): 5.2 min on 4 vCPUs (Intel Xeon)."]}}